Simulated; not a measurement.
{"formula": "FePO4·H2O", "space_group": "C2/c", "property": "altermagnetism and spin splitting", "method": {"name": "r²SCAN+U (U = 2.5 eV on Fe)", "program": "dft", "known_error": "Its classing of a given order agreed with a second analysis for all 137 antiferromagnets in our tests, so it is as sure as the calculated order and structure."}, "notes": ["The remaining notes are on the crystal's structure and ground state.", "In our tests on oxides, the gap in r²SCAN with a U missed measured ones by 0.5 eV on average, and was about as often too wide as too narrow.", "r²SCAN+U can choose the wrong magnetic order, or give one to a crystal that really has none."], "values": {"is_altermagnet": false, "largest_spin_moment_within_a_sphere_μB": 3.99, "best_other_order_less_best_altermagnet_meV_per_magnetic_atom": -0.9}, "structure": {"cell": {"a": 6.66, "b": 7.822, "c": 7.408, "beta": 114.51}, "sites": [["Fe", "4c", 0.25, 0.25, 0], ["H", "8f", 0.0928, 0.0395, 0.7034], ["P", "4e", 0, 0.42, 0.25], ["O", "4e", 0, 0.8857, 0.25], ["O", "8f", 0.0281, 0.3091, 0.0924], ["O", "8f", 0.2075, 0.4657, 0.8458]], "relaxed_in": "r²SCAN+U (U = 2.5 eV on Fe)", "starting_structure": "a calculated one from the Materials Project"}, "ground_state": {"method": "r²SCAN+U", "program": "dft", "energy_above_hull_meV_per_atom": 0, "magnetic_order": "antiferromagnetic"}, "notes_on_the_results": {"notes": ["In the calculated order, spins are opposed in all of the Fe–Fe pairs at 3.82 Å and in all at 5.14 Å. The real crystal's pattern can be another.", "It isn't an altermagnet, since a translation takes one spin's atoms to the other's, which makes the two spins' bands the same at every k-point. Of the orders that were searched, the best altermagnet lies 0.9 meV per Fe higher. That compares the best order of each sort on the structure and k-points of the search's rougher runs, and so leaves out what each gains by relaxing."]}}